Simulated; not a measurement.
{"formula": "LiAl3", "space_group": "Pm-3m", "property": "the elastic constants, and the bulk, shear and Young's moduli", "method": {"name": "small strains, starting from the crystal as relaxed in r²SCAN", "program": "our DFT code", "run_in": "r²SCAN", "as_run": ["Our DFT code strained the relaxed crystal, in r²SCAN."], "in_general": "The cell is strained slightly along each independent direction, its atoms are relaxed, and the elastic constants are read from the stresses, in the ground state's own method and magnetic order. The moduli are Hill's means for a dense polycrystal at 0 K. They say how a perfect crystal gives at first, and nothing of when it yields or breaks. Our DFT code, VASP or ABINIT gives the forces and stresses, and our own scripts fit the constants to them. Outside our DFT code they also relax the atoms, and they correct VASP's stress for its cutoff."}, "notes": ["Our DFT code strained the relaxed crystal, in r²SCAN."], "values": {"bulk_modulus_in_GPa": 70, "shear_modulus_in_GPa": 50, "Young's_modulus_in_GPa": 121}, "structure": {"cell": {"a": 4}, "sites": [["Li", "1a", 0, 0, 0], ["Al", "3c", 0, 0.5, 0.5]], "relaxed_in": "r²SCAN", "starting_structure": "a calculated one from the Materials Project"}, "notes_on_the_results": {"notes": ["Elastic constants in GPa (atoms relaxed under strains of about 2%): C₁₁ = 147, C₁₂ = 31.5, C₄₄ = 45.6.", "A polycrystal, by Hill's mean: bulk modulus 69.9 GPa, shear modulus 50.1 GPa, Young's modulus 121 GPa, Poisson's ratio 0.21."]}, "run_times": {"this_calculation": ["Our DFT code, r²SCAN relaxation in a fixed cell for the elastic constants (4 atoms, 18×18×18 k-mesh, 1 step): 11 s on one H100 GPU.", "Our DFT code, r²SCAN relaxation in a fixed cell for the elastic constants (4 atoms, 18×18×18 k-mesh, 1 step): 9 s on 16 vCPUs (Intel Xeon).", "Together these used 2.4 vCPU-minutes and 11 s of an H100."]}}